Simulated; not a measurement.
{"formula": "SrRuO3", "space_group": "I4/mcm", "property": "dilute substitutional solute", "of": {"solute": "W"}, "method": {"name": "r²SCAN supercell, relaxed in a fixed cell and corrected for its strain", "program": "dft", "known_error": "In pure non-magnetic metals, plain r²SCAN missed 22 measured heats of solution by 0.13 eV on average and up to 0.5, 32 changes of volume by 0.6 Å³ and up to 3.8, with transition metals' the worst, and 18 bindings with a vacancy by 0.07 eV and up to 0.2, and all three heats at saturation were 0.3 to 0.7 eV too high; no compound was checked; no magnet was checked in this functional."}, "notes": ["One atom of W took the place of one of Ru or Sr or O in a ferromagnetic supercell of 60 atoms that repeats every 9.6 Å, and the atoms were relaxed in the fixed cell. Each of four unlike sites was calculated.", "An element's sites are numbered in the order in which the structure lists them.", "The remaining notes are on the crystal's structure and ground state.", "A real form can lie above another if it is made at high pressure or temperature. DFT can also misrank two forms, as r²SCAN puts rutile above anatase, and hcp Co above bcc.", "Without a U, r²SCAN can turn an insulating oxide or halide with moments into a metal.", "r²SCAN can give a metal moments that are too large, or that the real one lacks, and can choose the wrong order."], "caution": "The crystal's structure or ground state is in some doubt; see the notes after the results.", "structure": {"cell": {"a": 5.519, "c": 7.965}, "sites": [["Sr", "4b", 0, 0.5, 0.25], ["Ru", "4c", 0, 0, 0], ["O", "4a", 0, 0, 0.25], ["O", "8h", 0.2059, 0.7059, 0]], "relaxed_in": "r²SCAN", "starting_structure": "a calculated one from the Materials Project"}, "values": {"replaces": "Ru", "heat_of_solution_from_its_element_eV": -5.65, "chemical_potential_of_the_replaced_atom_for_that_heat_from_its_element_eV": -1.12, "heat_of_solution_at_saturation_eV": 0.65, "change_of_volume_Å3_per_solute_atom": 2.7}, "ground_state": {"method": "r²SCAN", "program": "dft", "energy_above_hull_meV_per_atom": 6, "magnetic_order": "ferromagnetic"}, "notes_on_the_results": {"notes": ["Its heat of solution on Ru is −5.65 eV, counted from bcc W (space group Im-3m), so dissolving it gives off heat. That is for the growth of the host that favours the solute most, with a chemical potential, counted from the element at 0 K, of −1.12 eV for Ru, in equilibrium with solid Sr₅Ru₄O₁₅ (structure by analogy). The heat would be −0.35 eV on Sr, 4.67 eV on O2 and 4.90 eV on O1, in the growth that favours each. So those differences needn't be site preferences. The W prefers the site of Ru to that of Sr by 5.31 eV where the host is grown poorest in Ru or Sr, and the site of Ru to that of Sr by 5.15 eV where it is poorest in O. At saturation the heat on Ru is 0.65 eV, with chemical potentials, counted from the elements at 0 K, of −5.19 eV for W and 0.00 eV for Ru, in equilibrium with elemental Ru, solid Sr₄Ru₃O₁₀ from the Materials Project and solid SrWO₄ from the Materials Project. The higher the heat at saturation, the less dissolves.", "With the W on Ru, relaxing moves the nearest atoms: 6 O by 0.07 Å inwards. The W stays on the site, and as nearest neighbours has 6 O at 1.92 Å. By the cell's stress and the host's bulk modulus, each atom of W would swell the crystal by 2.7 Å³, or 23% of a mean atom's volume. The solute is set against the supercell relaxed without it, which lies 0.08 eV under the undistorted crystal. The W has next to no moment. It changes the crystal's net moment by −4.09 μB.", "On Sr the W would change the volume by −1.7 Å³, has next to no moment, and has 12 O at 1.82 to 3.47 Å and 4 Ru at 3.10 to 3.22 Å. On O2 it would change the volume by +22.6 Å³, ends 1.14 Å off the site, has next to no moment, and has 4 O at 2.00 to 2.04 Å and 2 Ru at 2.26 Å. On O1 it would change the volume by +22.5 Å³, ends 0.95 Å off the site, has a moment of 0.12 μB against the host's, and has 4 O at 1.99 to 2.06 Å and 2 Ru at 2.26 Å.", "No site between the atoms was calculated. Each cell was relaxed again after the W had been pushed 0.3 Å off its place, so that no symmetry could hold it. That gained no more than 0.02 eV. A lower form may still have been missed. Zero-point motion and the entropy of vibrations are left out.", "The remaining notes are on the crystal's structure and ground state.", "The crystal lies 6 meV per atom above another structure of this formula, one from the Materials Project in space group Pnma.", "The Ru ions lie on a symmetry axis and, by a rough count from the net moment, may have their d level partly filled, and no run started from a Jahn–Teller distortion that alternates from ion to ion. So r²SCAN could have missed a gap that needs such a distortion, or an order of the orbitals or charges.", "The ground state leaves out spin–orbit coupling, which is strong on Ru, and can change or remove the moments, and with them the order and any gap."]}, "run_times": {"this_property": ["Choice of a supercell: 2 s on 16 vCPUs (AMD EPYC).", "r²SCAN single point, 16 runs (spin-polarised): from 26 s (10 atoms, 1,296 k-points) to 16 min (60 atoms, 216 k-points) on 16 vCPUs (AMD EPYC), summing to 63 min.", "r²SCAN single point, 3 runs (60 atoms, 216 k-points, spin-polarised): 7.0 to 8.6 min each on 32 vCPUs (AMD EPYC), summing to 23 min.", "r²SCAN relaxation in a fixed cell, 12 runs (60 atoms, 3×3×3 k-mesh, spin-polarised): from 81 s (5 steps) to 9.6 min (15 steps) on 16 vCPUs (AMD EPYC), summing to 48 min.", "Together these used 42 vCPU-hours.", "Its runs, timed or not, include those on the perfect crystal, but not any shared ones behind its elements' energies and its competing phases."]}}